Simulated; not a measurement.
{"formula": "V4O7F5", "space_group": "P1", "property": "effective masses", "method": {"name": "r²SCAN+U without spin–orbit coupling or phonons, as the bare bands' conductivity masses, averaged over each edge's carriers at 300 K", "program": "The DFT code and BoltzTraP2 26.3.1"}, "notes": ["A carrier's mass is the harmonic mean over directions.", "The distance to the next band is the least at one k-point, among the states within 0.1 eV of the edge.", "The moments are held in their order, which a real crystal may have lost at 300 K. Another order, even of nearly the same energy, can halve or double a heavy mass.", "Values are capped at 50 mₑ. A heavier mass is only rough, and the interpolation's noise can make it far too light.", "These masses can depend strongly on the U, and with the same U two codes differed by a quarter in one of our tests. Real carriers in such a crystal may hop as small polarons, which are left out.", "The remaining notes are on the crystal's structure and ground state.", "r²SCAN+U can choose the wrong magnetic order, or give one to a crystal that really has none.", "A U can give moments to a compound with one d electron that really has none, as it does the metal SrVO₃, and VO₂, whose ions really pair."], "caution": "Some of these results are doubtful; see the notes after them.", "values": {"electron_mass_mₑ": 4.4, "electron_masses_by_direction_mₑ": {"at 20° from [111]": 2.0, "at 24° from [1−1−1]": 5.4, "at 26° from the normal to the ac plane": "over 50"}, "electron_density_of_states_mass_mₑ": 8.6, "effective_density_of_conduction_states_at_300_K_per_cm3": 6.3e+20, "distance_to_the_next_conduction_band_of_its_spin_eV": 0.02, "hole_mass_mₑ": 16, "hole_masses_by_direction_mₑ": {"along [1−10]": 5.8, "along [11−1]": "over 50", "at 2° from [111]": "over 50"}, "hole_density_of_states_mass_mₑ": 16, "effective_density_of_valence_states_at_300_K_per_cm3": 1.6e+21, "distance_to_the_next_valence_band_of_its_spin_eV": 1.3}, "structure": {"cell": {"a": 5.224, "b": 5.113, "c": 8.916, "alpha": 74.81, "beta": 72.62, "gamma": 60.97}, "sites": [["V", "1a", 0, 0, 0], ["V", "1a", 0.211, 0.2252, 0.2392], ["V", "1a", 0.4349, 0.4409, 0.5109], ["V", "1a", 0.7147, 0.678, 0.7599], ["O", "1a", 0.0694, 0.0297, 0.1846], ["O", "1a", 0.119, 0.4902, 0.6374], ["O", "1a", 0.1489, 0.5177, 0.1079], ["O", "1a", 0.3389, 0.9211, 0.8924], ["O", "1a", 0.4092, 0.3369, 0.3584], ["O", "1a", 0.5735, 0.5469, 0.6778], ["O", "1a", 0.8046, 0.3617, 0.9384], ["F", "1a", 0.3387, 0.8379, 0.4325], ["F", "1a", 0.6059, -0.0161, 0.1469], ["F", "1a", 0.6725, 0.0424, 0.6029], ["F", "1a", 0.8792, 0.3881, 0.3965], ["F", "1a", 0.8929, 0.8542, 0.8656]], "relaxed_in": "r²SCAN+U (U = 1 eV on V)", "starting_structure": "a calculated one from the Alexandria database"}, "ground_state": {"method": "r²SCAN+U", "program": "dft", "energy_above_hull_meV_per_atom": 5, "magnetic_order": "antiferromagnetic"}, "notes_on_the_results": {"notes": ["Electrons: 2.00 mₑ at 20° from [111], 5.41 at 24° from [1−1−1] and 200 at 26° from the normal to the ac plane, with a harmonic mean of 4.35. Their density-of-states mass, with all bands and valleys, is 8.56 mₑ. At the edge's own wavevector, the next band of its spin lies 0.05 eV higher. Among the states within 0.1 eV of the edge, that vertical distance falls to about 0.02 eV.", "Holes: 5.79 mₑ along [1−10], 54 along [11−1] and 900 at 2° from [111], with a harmonic mean of 15.6. Their density-of-states mass, with all bands and valleys, is 15.7 mₑ. At the edge's own wavevector, the next band of its spin lies 1.53 eV lower. Among the states within 0.1 eV of the edge, that vertical distance falls to about 1.30 eV.", "The gap of these bands, 1.24 eV, is well under HSE06's, 2.51, but HSE06 can overstate the gaps of such compounds, so either may be the nearer.", "The magnetic cell is twice as large as the crystal's primitive cell. That folds the bands, so the next band can be the same one, brought from another wavevector."], "on_the_method": {"known_error": "We have no test on magnets or on bands as narrow as its electrons' and holes', whose masses depend strongly on the functional and the U, and whose real carriers often hop as small polarons."}}, "run_times": {"this_property": ["r²SCAN+U single point with band energies, 6 runs (32 atoms, 96 k-points, spin-polarised): from 51 s (bands at 2 k-points) to 5.3 min (bands at 320 k-points) on 16 vCPUs, summing to 20 min.", "BoltzTraP2, band interpolation and Boltzmann transport (32 atoms, 12 bands, 596 irreducible k-points): 6 s on 4 vCPUs (AMD EPYC).", "Together these used 5.2 vCPU-hours."]}}